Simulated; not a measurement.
{"material": "amorphous Nd₀.₆B₀.₄O₁.₀₉N₀.₂₇ on GaN", "family": "amorphous insulators on GaN and silicon carbide", "design": {"channel": "GaN", "host": "Nd", "guest": "B", "share": 0.4, "nitrogen": 0.2}, "what": "one cell of amorphous Nd₀.₆B₀.₄O₁.₀₉N₀.₂₇", "formula": "Nd27B18N13O48", "method": "Quenched from the melt with the learned potential PET-MAD, which also gave the vibrations, and relaxed with its cell in r²SCAN (our DFT code). The gap with vibrations is from one snapshot, so its difference from the gap at rest is noisy. A gap is at Γ. It passes over one filled level for every 20 anions, and up to as many empty ones that are spread over fewer than ten atoms. The optical permittivity is from r²SCAN in VASP.", "check_against_measurements": {"summary": "Barriers for holes were compared with 18 photoemission values from three groups, mostly of simple oxides on GaN. A change of insulator within one group's values was 0.63 eV off, against 1.03 eV for predicting no change, but among the metal oxides alone it was hardly better than predicting no change. Barriers for electrons failed the same check (1.6 eV off, no better than no change), and oxynitrides, the interface's own dipole and the other properties are unchecked.", "properties": {"barrier for holes": {"bar": "missed, with an error in a change of 0.63 eV, where 0.5 was allowed and predicting no change gives 1.03", "least_change_taken_as_resolved": "0.65 eV"}}, "failed": {"barrier for electrons": "an error in a change of 1.63 eV, against a bar of 0.50 and 1.60 for predicting no change"}}, "known_limit": "Against 12 measured cases on GaN and SiC, ten of this method's conduction edges were within about 0.8 eV, as often high as low. MgO's was about 3 eV too low, and that of an oxide of Al and Ti 1.5 eV too high. So a change in the barrier for electrons between insulators was no better than predicting none. Where our DFT code holds a lanthanide's 4f shell in the core, it uses pslibrary's PAW files with an added f projector. That projector was set by agreement with VASP, so a repeat in VASP isn't wholly independent.", "caveats": ["The learned potential treated Nd as La. DFT has Nd with its 4f shell in the core, so the edges leave out any 4f levels.", "By our own rule, a cell is partly crystallised if its cations' strongest Bragg peak is over half a perfect crystal's. Glassy ones have 0.15 to 0.4 of it, and some lie between.", "The hybrid's gaps of these glasses can miss those of real films by about 2 eV either way. Silica's is 9.9 eV against a measured 8.9 (Afanas'ev and Stesmans, 2000), and MgO's barriers on GaN are 2.3 eV for holes and 0.1 for electrons, against a measured 1.2 and 2.8 (Supardan and colleagues, 2019)."], "quench_ps": 13.8, "partly_crystallised": false, "density_g_cm3": 5.306, "optical_permittivity_zz": 3.65, "gap_ev": {"r2scan": 3.196, "hse06": 3.968, "dielectric_dependent_pbe0": 4.887, "dielectric_dependent_pbe0_with_vibrations": 4.691}, "cations": {"B": {"anions_around": 2.722, "median_bond_angstrom": 1.374}, "Nd": {"anions_around": 6.519, "median_bond_angstrom": 2.439}}, "largest_force_left_ev_angstrom": 0.06, "structure_from_learned_potential": {"lattice_angstrom": [[11.936, 0.0, 0.0], [0.0, 11.936, 0.0], [0.0, 0.0, 11.936]], "sites_fractional": [["O", 0.4998, 0.6367, 0.6415], ["Nd", 0.5356, 0.6848, 0.431], ["Nd", 0.5055, 0.9506, 0.6318], ["O", 0.3446, 0.6055, 0.4627], ["B", 0.3697, 0.1852, 0.5902], ["B", 0.1179, 0.2176, 0.9653], ["B", 0.6107, 0.2316, 0.2851], ["B", 0.8347, 0.6188, 0.3997], ["B", 0.0212, 0.1581, 0.8082], ["Nd", 0.9854, 0.7016, 0.7265], ["O", 0.9892, 0.319, 0.1845], ["O", 0.6071, 0.2996, 0.3771], ["O", 0.6902, 0.2448, 0.2047], ["O", 0.0534, 0.1488, 0.0326], ["O", 0.2732, 0.8691, 0.3131], ["O", 0.8894, 0.5205, 0.3731], ["O", 0.2371, 0.5584, 0.105], ["Nd", 0.2949, 0.694, 0.6307], ["O", 0.3593, 0.8579, 0.7234], ["O", 0.1947, 0.3968, 0.5103], ["O", 0.1909, 0.4301, 0.2497], ["N", 0.6224, 0.1241, 0.9354], ["O", 0.8549, 0.4558, 0.1329], ["B", 0.5396, 0.1312, 0.8421], ["Nd", 0.0859, 0.5353, 0.4258], ["N", 0.172, 0.6725, 0.821], ["O", 0.0009, 0.9646, 0.5383], ["O", 0.8906, 0.7164, 0.428], ["O", 0.2751, 0.5211, 0.7392], ["N", 0.5904, 0.9524, 0.0733], ["O", 0.628, 0.805, 0.5631], ["O", 0.4626, 0.0507, 0.8208], ["Nd", 0.2214, 0.7524, 0.1506], ["Nd", 0.7715, 0.8895, 0.161], ["Nd", 0.157, 0.9868, 0.6482], ["Nd", 0.0654, 0.8242, 0.4023], ["O", 0.8521, 0.9716, 0.3266], ["N", 0.0684, 0.4968, 0.7623], ["O", 0.8857, 0.1623, 0.3816], ["Nd", 0.7674, 0.9869, 0.807], ["O", 0.8137, 0.3111, 0.9355], ["B", 0.9187, 0.0683, 0.3298], ["Nd", 0.4046, 0.4473, 0.1428], ["O", 0.9389, 0.7828, 0.9208], ["O", 0.2663, 0.1473, 0.6251], ["O", 0.333, 0.1045, 0.235], ["O", 0.0457, 0.505, 0.129], ["Nd", 0.8885, 0.1508, 0.5735], ["B", 0.9619, 0.4246, 0.1551], ["O", 0.0978, 0.6885, 0.5564], ["Nd", 0.5711, 0.6754, 0.1163], ["Nd", 0.4643, 0.9385, 0.2422], ["B", 0.409, 0.185, 0.2584], ["N", 0.0288, 0.0649, 0.2712], ["O", 0.1153, 0.8614, 0.7878], ["Nd", 0.2131, 0.3468, 0.6951], ["Nd", 0.0274, 0.9439, 0.9596], ["O", 0.5969, 0.4727, 0.0875], ["B", 0.5153, 0.5747, 0.8519], ["N", 0.0847, 0.2421, 0.849], ["N", 0.5489, 0.4935, 0.7783], ["Nd", 0.8949, 0.6209, 0.0032], ["Nd", 0.6095, 0.263, 0.5942], ["O", 0.2376, 0.873, 0.5082], ["N", 0.2171, 0.261, 0.0161], ["O", 0.5223, 0.1533, 0.2668], ["Nd", 0.6155, 0.3484, 0.9293], ["B", 0.1765, 0.7834, 0.8556], ["O", 0.8287, 0.5832, 0.8187], ["O", 0.7191, 0.615, 0.3938], ["B", 0.0392, 0.9712, 0.2092], ["O", 0.2196, 0.8299, 0.9532], ["O", 0.3756, 0.2943, 0.2703], ["Nd", 0.7075, 0.4505, 0.2732], ["B", 0.1591, 0.4986, 0.1635], ["Nd", 0.8519, 0.2025, 0.083], ["B", 0.5268, 0.5251, 0.6606], ["B", 0.1702, 0.5587, 0.7823], ["B", 0.3233, 0.2837, 0.9903], ["O", 0.3921, 0.2989, 0.5997], ["O", 0.4543, 0.1208, 0.5479], ["N", 0.729, 0.0537, 0.6206], ["Nd", 0.6715, 0.7052, 0.7391], ["B", 0.6066, 0.0406, 0.0099], ["O", 0.51, 0.541, 0.284], ["N", 0.4257, 0.3198, 0.9892], ["Nd", 0.3803, 0.4236, 0.4414], ["N", 0.5064, 0.6639, 0.9149], ["N", 0.9684, 0.0723, 0.7653], ["O", 0.4261, 0.8674, 0.4419], ["O", 0.8256, 0.8208, 0.6963], ["B", 0.3128, 0.8699, 0.4208], ["Nd", 0.4317, 0.8644, 0.9084], ["O", 0.6079, 0.8089, 0.2698], ["O", 0.6094, 0.8717, 0.8023], ["O", 0.7586, 0.7101, 0.0942], ["Nd", 0.162, 0.2236, 0.2157], ["O", 0.4089, 0.7967, 0.1157], ["O", 0.1236, 0.6721, 0.3005], ["Nd", 0.8979, 0.3996, 0.7846], ["Nd", 0.7913, 0.8847, 0.5112], ["O", 0.5468, 0.4598, 0.5688], ["O", 0.8466, 0.0116, 0.0194], ["O", 0.8027, 0.3109, 0.6422], ["O", 0.5546, 0.2246, 0.7756], ["N", 0.0445, 0.8757, 0.1556]]}, "structure_after_r2scan": {"lattice_angstrom": [[11.386, 0.023, -0.168], [0.023, 12.078, -0.024], [-0.168, -0.024, 11.469]], "sites_fractional": [["O", 0.5172, 0.6191, 0.6299], ["Nd", 0.5304, 0.6942, 0.4249], ["Nd", 0.5065, 0.9529, 0.6337], ["O", 0.3262, 0.5853, 0.4729], ["B", 0.3612, 0.1791, 0.5908], ["B", 0.1095, 0.2331, 0.9721], ["B", 0.6134, 0.2371, 0.2819], ["B", 0.839, 0.616, 0.4287], ["B", 0.0323, 0.1705, 0.8051], ["Nd", 0.9792, 0.6983, 0.6801], ["O", 0.972, 0.3299, 0.1939], ["O", 0.6117, 0.3018, 0.3812], ["O", 0.6892, 0.2616, 0.1965], ["O", 0.037, 0.1539, 0.0162], ["O", 0.2919, 0.8214, 0.3158], ["O", 0.8966, 0.5198, 0.4034], ["O", 0.2403, 0.5637, 0.0888], ["Nd", 0.3119, 0.6771, 0.6523], ["O", 0.3419, 0.8622, 0.7143], ["O", 0.1814, 0.3566, 0.4604], ["O", 0.1919, 0.4492, 0.2457], ["N", 0.637, 0.1311, 0.9401], ["O", 0.848, 0.4869, 0.1446], ["B", 0.5435, 0.1392, 0.8451], ["Nd", 0.1115, 0.5466, 0.4259], ["N", 0.1492, 0.657, 0.8117], ["O", 0.9894, 0.9475, 0.5409], ["O", 0.8957, 0.708, 0.478], ["O", 0.2706, 0.5057, 0.7393], ["N", 0.5901, 0.9598, 0.075], ["O", 0.6249, 0.8036, 0.567], ["O", 0.4638, 0.0577, 0.8231], ["Nd", 0.2079, 0.7545, 0.1362], ["Nd", 0.7829, 0.8701, 0.1338], ["Nd", 0.1603, 0.9701, 0.6542], ["Nd", 0.0735, 0.83, 0.3905], ["O", 0.8915, 0.9132, 0.3062], ["N", 0.0584, 0.4951, 0.6959], ["O", 0.819, 0.0771, 0.3858], ["Nd", 0.7723, 0.9872, 0.8061], ["O", 0.8199, 0.329, 0.9414], ["B", 0.906, 0.0285, 0.326], ["Nd", 0.3956, 0.4406, 0.1425], ["O", 0.968, 0.7913, 0.0428], ["O", 0.2546, 0.1434, 0.6305], ["O", 0.3244, 0.1067, 0.2663], ["O", 0.0444, 0.4943, 0.0988], ["Nd", 0.8936, 0.1357, 0.5676], ["B", 0.9525, 0.4326, 0.1515], ["O", 0.1351, 0.7141, 0.5481], ["Nd", 0.5566, 0.6753, 0.1075], ["Nd", 0.4618, 0.9393, 0.2366], ["B", 0.4071, 0.1844, 0.2723], ["N", 0.0096, 0.0866, 0.2852], ["O", 0.0793, 0.8453, 0.7902], ["Nd", 0.198, 0.3389, 0.6688], ["Nd", 0.0417, 0.9545, 0.9708], ["O", 0.5829, 0.4846, 0.0856], ["B", 0.5149, 0.5797, 0.8541], ["N", 0.0854, 0.2643, 0.8462], ["N", 0.5664, 0.4964, 0.7923], ["Nd", 0.9001, 0.624, 0.0], ["Nd", 0.6139, 0.2427, 0.5928], ["O", 0.2343, 0.9291, 0.4768], ["N", 0.2043, 0.271, 0.0463], ["O", 0.5265, 0.1542, 0.2672], ["Nd", 0.6137, 0.349, 0.9415], ["B", 0.1539, 0.7685, 0.8489], ["O", 0.8422, 0.5962, 0.8058], ["O", 0.7195, 0.6199, 0.4036], ["B", 0.0768, 0.0168, 0.22], ["O", 0.2168, 0.8184, 0.9397], ["O", 0.375, 0.2956, 0.2808], ["Nd", 0.7073, 0.4565, 0.2867], ["B", 0.1585, 0.5047, 0.1463], ["Nd", 0.8482, 0.1969, 0.077], ["B", 0.5482, 0.5121, 0.6656], ["B", 0.1556, 0.5483, 0.758], ["B", 0.3162, 0.2725, 0.0124], ["O", 0.3853, 0.292, 0.5959], ["O", 0.4497, 0.116, 0.5479], ["N", 0.7211, 0.0548, 0.6208], ["Nd", 0.6713, 0.7123, 0.7473], ["B", 0.6116, 0.0482, 0.0139], ["O", 0.5086, 0.5329, 0.2978], ["N", 0.4276, 0.2962, 0.0078], ["Nd", 0.4027, 0.4184, 0.4443], ["N", 0.4864, 0.6761, 0.898], ["N", 0.9891, 0.0782, 0.7605], ["O", 0.4366, 0.8798, 0.4473], ["O", 0.8282, 0.8284, 0.7087], ["B", 0.3187, 0.8774, 0.4168], ["Nd", 0.4285, 0.8737, 0.9096], ["O", 0.6072, 0.8016, 0.2662], ["O", 0.6064, 0.8776, 0.8086], ["O", 0.7328, 0.7117, 0.0417], ["Nd", 0.1576, 0.2557, 0.2745], ["O", 0.4028, 0.8075, 0.1032], ["O", 0.0944, 0.6736, 0.2804], ["Nd", 0.8932, 0.4058, 0.7709], ["Nd", 0.7891, 0.8877, 0.5035], ["O", 0.5682, 0.4361, 0.5819], ["O", 0.8507, 0.0063, 0.0117], ["O", 0.8149, 0.2975, 0.6306], ["O", 0.5541, 0.2333, 0.7795], ["N", 0.1332, 0.9431, 0.1609]]}, "run_times": ["r²SCAN and HSE06 on the channel's crystal in our DFT code (4 atoms): 11 s on 16 vCPUs (Intel Xeon).", "melt, quench and vibrations of the glass with PET-MAD, 6 runs (106 atoms): 1,444 to 1,921 s each on 4 vCPUs (AMD EPYC).", "r²SCAN relaxation of the glass in our DFT code, 6 runs (106 atoms): 229 to 517 s each on 16 vCPUs (AMD EPYC, Intel Xeon).", "levels of the glass in our DFT code, once with HSE06 and twice with dielectric-dependent PBE0, 6 runs (106 atoms): 232 to 875 s each on 16 vCPUs (AMD EPYC, Intel Xeon).", "melt and quench of the insulator on the channel with PET-MAD, 10 runs (290 atoms): 1,197 to 2,632 s each on 16 vCPUs (AMD EPYC).", "r²SCAN relaxation of the stack in our DFT code, 10 runs (380 atoms): 529 to 1,975 s each on 16 vCPUs (AMD EPYC, Intel Xeon)."]}